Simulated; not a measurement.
{"formula": "CaAg4Ga", "space_group": "F-43m", "property": "orbital make-up of the electronic states", "method": {"name": "r²SCAN, with Löwdin's projections of the states", "program": "our DFT code", "known_error": "In our tests on 61 crystals, our DFT code and VASP agreed within 0.05 eV on a centre and 1 point on a share nine times in ten, but another choice of orbitals often changes a share by 10 to 60% of itself, and typically moves a centre by 0.1 eV, or by 0.3 for an early metal's d and 0.7 for a metal's p."}, "notes": ["Our DFT code projects the states on free atoms' orbitals, made orthogonal by Löwdin's method, and our own script averages over energy, so counts and shares are approximate.", "A shell's centre is the mean energy of the middle 80% of its filled states, over all its element's atoms, and its marks are the means around their 10% and 90% points. Its count includes its share of the bonds, so a formally empty shell has one too.", "Energies are from the Fermi level, and states are counted down to −12 eV, or −17 for Ga 4s and Ga 4p. A shell may have gaps between its marks, so its centre is a mean and needn't be a level. Weight in a distant band can pull a mark far out, and the centre too.", "Densities of states are of both spins, and are converged to about 5%, except beside narrow peaks and in dips. Those at the Fermi level are averaged over about 0.1 eV, so beside a steep edge they take in its tail.", "The rest of the states lies in shells that aren't named, such as most elements' outer s, or in no orbital, as between the atoms. Most metals' empty p shells aren't projected on, so their neighbours' counts and shares take in part of that weight.", "The empty d shell of Ca is projected on for the shares, and not for the counts.", "The d shell of Ca is wide enough to take in part of the neighbours' states, so its weight at the Fermi level can be too high."], "values": {"filled_shells": {"Ag 4d": {"electrons_per_atom": 9.9, "centre_eV": -4.87, "lower_mark_eV": -6.1, "upper_mark_eV": -3.7}, "Ga 4s": {"electrons_per_atom": 1.6, "centre_eV": -5.6, "lower_mark_eV": -7.4, "upper_mark_eV": -2.1}, "Ga 4p": {"electrons_per_atom": 2.8, "centre_eV": -2.0, "lower_mark_eV": -5.3, "upper_mark_eV": -0.2}}, "states_at_the_fermi_level_per_eV_per_atom": 0.41, "mean_states_per_eV_per_atom_in_ranges_from_the_fermi_level": {"−1.5 to 0 eV": 0.36, "−0.3 to 0 eV": 0.4, "0 to 0.3 eV": 0.45, "0 to 1.5 eV": 0.26}, "shares_at_the_fermi_level_percent": {"Ga 4p": 43, "Ca 3d": 13, "Ag 4d": 7, "Ga 4s": 3, "the rest": 34}, "states_at_the_fermi_level_per_eV_per_atom_of_its_element": {"Ca 3d": 0.31, "Ag 4d": 0.045, "Ga 4s": 0.066, "Ga 4p": 1.05}}, "structure": {"cell": {"a": 7.814}, "sites": [["Ca", "4a", 0, 0, 0], ["Ag", "16e", 0.6247, 0.6247, 0.6247], ["Ga", "4c", 0.25, 0.25, 0.25]], "relaxed_in": "r²SCAN", "starting_structure": "a calculated one from the Alexandria database"}, "ground_state": {"method": "r²SCAN", "program": "our DFT code", "energy_above_hull_meV_per_atom": 107, "magnetic_order": "none"}, "notes_on_the_results": {"notes": ["Within 1.5 eV of the Fermi level the density of states, per eV and atom and averaged over about 0.1 eV, is highest (0.57) at −0.40 eV. It stays above half of that from −1.13 to +0.28 eV. Within 1.5 eV of the Fermi level it is lowest (0.042) at +0.65 eV."]}, "run_times": {"this_property": ["Our DFT code, r²SCAN single point with density of states, 2 runs (6 atoms, 8×8×8 k-mesh, 15×15×15 k-mesh for the density of states): 61 to 76 s each on 4 vCPUs (Intel Xeon).", "Of these, the runs added for the analysis of the shells (methods run: r²SCAN) used 4.1 vCPU-minutes.", "Of these, the runs added for the analysis of the Fermi level (methods run: r²SCAN) used 5.1 vCPU-minutes.", "A calculation may also rest on runs that weren't added for it."]}}